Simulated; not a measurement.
{"formula": "CuV2Te2O10", "space_group": "P-1", "property": "orbital make-up of the electronic states", "method": {"name": "r²SCAN+U (U = 3 eV on Cu and 1 eV on V), with Löwdin's projections of the states", "program": "our DFT code", "known_error": "In our tests on eleven compounds of Cr to Ni, VASP's U, which acts on other orbitals than our DFT code's, gave the d states 1 to 9 points more of the valence edge, in one made the lowest empty state another band's, and moved the d states' centre up by up to 0.4 eV and the anion's p down by up to 0.6 in the five where those were compared, while another choice of orbitals often changes a share by 10 to 60% of itself."}, "notes": ["Our DFT code projects the states on free atoms' orbitals, made orthogonal by Löwdin's method, and our own script averages over energy, so counts and shares are approximate.", "A shell's centre is the mean energy of the middle 80% of its filled states, over all its element's atoms, and its marks are the means around their 10% and 90% points. Its count includes its share of the bonds, so a formally empty shell has one too.", "What a shell has below the lowest energy that is counted, as in the 2s bands of N, O and F, is left out, so its count can be short.", "Energies are from the valence-band top, and states are counted down to −12 eV, or −17 for Te 5s. A shell may have gaps between its marks, so its centre is a mean and needn't be a level. Weight in a distant band can pull a mark far out, and the centre too.", "The U lowers the filled states of the shell that it acts on and raises the empty ones, so these figures depend on its size.", "The shares of the highest filled and the lowest empty state are means over any states that are degenerate with them. Those within 0.3 eV can differ, since a flatter band nearby can outweigh that state.", "The rest of the states lies in shells that aren't named, such as most elements' outer s, or in no orbital, as between the atoms. Most metals' empty p shells aren't projected on, so their neighbours' counts and shares take in part of that weight.", "These states are calculated without spin–orbit coupling, which would split Te 5p.", "The remaining notes are on the crystal's structure and ground state.", "In our tests on ten oxides and oxychlorides of divalent Cu, the gap in r²SCAN with a U missed measured ones by 0.4 eV on average, and was from 1.0 too narrow to 0.4 too wide.", "r²SCAN+U can choose the wrong magnetic order, or give one to a crystal that really has none."], "caution": "The crystal's structure or ground state is in some doubt; see the notes after the results.", "values": {"filled_shells": {"Cu 3d": {"electrons_per_atom": 9.1, "centre_eV": -3.46, "lower_mark_eV": -5.4, "upper_mark_eV": -1.4}, "V 3d": {"electrons_per_atom": 2.9, "centre_eV": -3.71, "lower_mark_eV": -5.6, "upper_mark_eV": -1.5}, "Te 5s": {"electrons_per_atom": 1.4, "centre_eV": -8.13, "lower_mark_eV": -10.6, "upper_mark_eV": -0.9}, "Te 5p": {"electrons_per_atom": 1.8, "centre_eV": -4.49, "lower_mark_eV": -6.2, "upper_mark_eV": -1.1}, "O 2p": {"electrons_per_atom": 4.9, "centre_eV": -2.94, "lower_mark_eV": -5.7, "upper_mark_eV": -0.9}}, "shares_within_0.3_eV_of_the_valence_band_top_percent": {"O 2p": 74, "Te 5s": 10, "Te 5p": 9, "Cu 3d": 3, "V 3d": 2, "the rest": 2}, "shares_within_0.3_eV_of_the_conduction_band_bottom_percent": {"Cu 3d": 56, "O 2p": 19, "V 3d": 19, "Te 5p": 2, "the rest": 5}, "shares_of_the_highest_filled_state_percent": {"O 2p": 72, "Te 5s": 10, "Te 5p": 10, "Cu 3d": 3, "V 3d": 2, "the rest": 2}, "shares_of_the_lowest_empty_state_percent": {"Cu 3d": 58, "V 3d": 18, "O 2p": 16, "Te 5p": 2, "the rest": 6}}, "structure": {"cell": {"a": 4.848, "b": 6.41, "c": 6.406, "alpha": 85.56, "beta": 71.43, "gamma": 71.41}, "sites": [["Cu", "1a", 0, 0, 0], ["V", "2i", 0.3583, 0.3686, 0.882], ["Te", "2i", 0.2822, 0.216, 0.4084], ["O", "2i", 0.0435, 0.2856, 0.0248], ["O", "2i", 0.2778, 0.4145, 0.6169], ["O", "2i", 0.2964, 0.9563, 0.6678], ["O", "2i", 0.3555, 0.8592, 0.1743], ["O", "2i", 0.4054, 0.4203, 0.1728]], "relaxed_in": "r²SCAN+U (U = 3 eV on Cu and 1 eV on V)", "starting_structure": "a calculated one from the Open Quantum Materials Database"}, "ground_state": {"method": "r²SCAN+U", "program": "our DFT code", "energy_above_hull_meV_per_atom": 0, "magnetic_order": "antiferromagnetic"}, "notes_on_the_results": {"notes": ["The remaining notes are on the crystal's structure and ground state.", "The electrons with a U may settle in several states, and this is the lowest that a search found in this cell."]}, "run_times": {"this_property": ["Our DFT code, r²SCAN+U single point with density of states (30 atoms, 45 k-points, 588-point k-mesh for the density of states, spin-polarised): 2.1 min on 16 vCPUs (AMD EPYC)."]}}